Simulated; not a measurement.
{"formula": "Sr2ZnBiSb", "space_group": "Cmc2_1", "property": "lattice thermal conductivity", "of": {"temperature_K": 300}, "method": {"name": "the phonons' Boltzmann equation with three-phonon, four-phonon and isotope scattering, and wave-like tunnelling between branches, on forces from r²SCAN+rVV10", "program": "The DFT code, phono3py 4.13 and FourPhonon 1.3, with our own scripts for the force constants", "known_error": "In our test of r²SCAN near 300 K on 44 crystals that are bonded in three dimensions, it lay typically 13% above single crystals' measured values and 50% above polycrystals', and one in ten was off by a factor of 2."}, "notes": ["The crystal is taken as perfectly ordered, and any mixing of its elements on one kind of site, as in a solid solution, would usually lower the conductivity, and greatly if their masses differ widely.", "The conductivity is a mean over directions, for the perfect lattice as it is at 0 K, whether or not that survives to this temperature.", "The force constants were fitted to the forces in 142 randomly displaced supercells, with Born charges found by perturbation theory with r²SCAN.", "The strongest bonds set the cubic forces' share, which says little of a loosely held atom.", "The carriers' medians are weighted by the heat that each mode carries, and that of the free path needn't be the product of the other two. These medians follow whichever modes still carry the heat, so more scattering can raise them.", "Branches are counted from the lowest at each wavevector.", "The phonons' mesh has 810 wavevectors, and a listed mode's share of the heat is that of all its equivalent wavevectors together. The modes nearest Γ also stand for the longer waves that the mesh misses, so their shares, and those of the lowest frequencies, depend on the mesh.", "Tunnelling between branches is in the conductivity, and is left out of the shares of the heat and of the medians.", "An element's sites are numbered in the order in which the structure lists them.", "Wavevectors q are in the reciprocal axes of the conventional cell. After ≡ comes the shortest equivalent one.", "The vibrations are calculated without spin–orbit coupling, which can shift them with such heavy atoms.", "The remaining notes are on the crystal's structure and ground state.", "The ground state's two gaps alone don't show whether spin–orbit coupling has inverted the bands.", "Without spin–orbit coupling, the gap in r²SCAN+rVV10 of a compound of Pb, Bi or Po can be far wider than the real one, as it is in PbTe and Bi₂Te₃.", "With spin–orbit coupling a gap in r²SCAN+rVV10 is usually too narrow, unless the bands are inverted, so it needn't be nearer the real one than the gap without."], "structure": {"cell": {"a": 4.716, "b": 17.783, "c": 7.715}, "sites": [["Sr", "4a", 0, 0.0222, 0], ["Sr", "4a", 0, 0.2033, 0.3019], ["Zn", "4a", 0, 0.4126, 0.151], ["Bi", "4a", 0, 0.1661, 0.7372], ["Sb", "4a", 0, 0.4344, 0.7861]], "relaxed_in": "r²SCAN+rVV10", "starting_structure": "a calculated one from the Open Quantum Materials Database"}, "values": {"conductivity_W_per_m_K": 1.1, "conductivity_by_axis_W_per_m_K": {"a": 1.5, "b": 0.83, "c": 1.1}, "isotopically_pure_conductivity_W_per_m_K": 1.1, "conductivity_in_100_nm_grains_W_per_m_K": 0.88, "conductivity_by_axis_within_one_100_nm_grain_W_per_m_K": {"a": 1.1, "b": 0.66, "c": 0.82}, "frequency_below_which_heat_is_carried_in_100_nm_grains_cm-1": {"50%": 34, "90%": 107}, "percent_of_heat_by_the_lowest_three_branches_in_100_nm_grains": 64, "lattice_thermal_diffusivity_mm2_per_s": 0.91, "isochoric_heat_capacity_MJ_per_m3_K": 1.25, "heat_carriers": {"median_free_path_nm": 17, "median_speed_km_per_s": 1.5, "median_lifetime_ps": 10, "percent_of_heat_capacity_that_carries_half_the_heat": 0.91}, "frequency_below_which_heat_is_carried_cm-1": {"50%": 29, "90%": 95}, "percent_of_heat_by_frequency_cm-1": {"0 to 20": 29, "20 to 40": 38, "40 to 60": 13, "60 to 80": 6, "80 to 100": 4, "100 to 120": 4, "over 120": 5}, "percent_of_heat_by_branch": {"1": 23, "2": 22, "3": 28, "4": 4, "5": 2, "6": 3, "7 to 30": 19}, "modes_that_carry_the_most_heat": [{"branch": 3, "at": "q = (1/15, 0, 0)", "equivalent_wavevectors": 2, "frequency_cm-1": 17, "speed_km_per_s": 3.6, "lifetime_ps": 66, "percent_of_heat": 4.3}, {"branch": 3, "at": "q = (1/15, 0, 1/9)", "equivalent_wavevectors": 4, "frequency_cm-1": 23, "speed_km_per_s": 3.3, "lifetime_ps": 32, "percent_of_heat": 3.3}, {"branch": 3, "at": "q = (0, 0, 1/9)", "equivalent_wavevectors": 2, "frequency_cm-1": 12, "speed_km_per_s": 2.4, "lifetime_ps": 110, "percent_of_heat": 3.2}, {"branch": 2, "at": "q = (0, 0, 1/9)", "equivalent_wavevectors": 2, "frequency_cm-1": 11, "speed_km_per_s": 2.2, "lifetime_ps": 95, "percent_of_heat": 2.3}, {"branch": 1, "at": "q = (1/15, 0, 0)", "equivalent_wavevectors": 2, "frequency_cm-1": 10, "speed_km_per_s": 2.2, "lifetime_ps": 98, "percent_of_heat": 2.3}, {"branch": 3, "at": "q = (1/15, 1/3, 1/9)", "equivalent_wavevectors": 8, "frequency_cm-1": 31, "speed_km_per_s": 3.2, "lifetime_ps": 12, "percent_of_heat": 2.2}, {"branch": 3, "at": "q = (0, 1/3, 1/9)", "equivalent_wavevectors": 4, "frequency_cm-1": 24, "speed_km_per_s": 2.8, "lifetime_ps": 21, "percent_of_heat": 1.8}, {"branch": 3, "at": "q = (1/15, 1/3, 0)", "equivalent_wavevectors": 4, "frequency_cm-1": 29, "speed_km_per_s": 3.5, "lifetime_ps": 11, "percent_of_heat": 1.6}], "heat_capacity_weighted_anharmonic_linewidth_percent_of_frequency": 2.9, "cubic_forces_at_classical_thermal_displacements_percent_of_harmonic": 20, "four_phonon_percent_of_heat_carrying_phonons_scattering": 10, "tunnelling_percent_of_conductivity": 13}, "ground_state": {"method": "r²SCAN+rVV10", "program": "dft", "energy_above_hull_meV_per_atom": 21, "magnetic_order": "none"}, "notes_on_the_results": {"notes": ["The conductivity would be 11% higher without four-phonon scattering, and 1% lower in the relaxation-time approximation.", "Our own correction for the longest sound waves, which phono3py's mesh samples poorly, gives 11% of the conductivity.", "The grains' walls are taken to scatter every phonon. The conductivity in grains includes 0.14 W/(m K) of tunnelling, which was calculated again with the walls' scattering added to the modes' widths. The values by axis within one grain include tunnelling.", "Tunnelling isn't calculated again for the mean values without four-phonon scattering and with one isotope of each element, but is held at 0.14 W/(m K).", "By the fitted force constants, the lowest optical mode at Γ is 49 cm⁻¹, moving the atoms mostly along c, with 73% of its kinetic energy on Bi and 22% on Sr (19% on Sr2); and the lowest mode of the waves that double the cell, at q = (1, 0, 1/2) ≡ (0, 1, 1/2), is 19 cm⁻¹, moving the atoms mostly along c, with 52% of its kinetic energy on Bi and 38% on Sr (30% on Sr2). Under 40 cm⁻¹ the fit can be off by tens of cm⁻¹, and can hide a weak instability. A mode can be low because its atoms are heavy, so these shares needn't show which atom is held most loosely.", "A separate calculation of its harmonic spectrum, by frozen waves, found no imaginary mode at its own wavevectors."]}, "run_times": {"this_property": ["Drawing of randomly displaced supercells: 1 s on 4 vCPUs (AMD EPYC).", "r²SCAN+rVV10 single point, 146 runs: from 8 s (40 atoms, 6 k-points) to 30 s (50 atoms, 2×2×2 k-mesh) on 16 vCPUs (AMD EPYC), summing to 38 min.", "r²SCAN DFPT permittivity and Born charges with their ground state (10 atoms, 144 k-points, further k-points of its own for the field's response): 1.7 min on 16 vCPUs (AMD EPYC).", "phono3py and FourPhonon, phonon Boltzmann transport with three-phonon scattering and randomly sampled four-phonon processes, after a fit of force constants to given forces (10 atoms, 810 three-phonon q-points): 3.2 min on 16 vCPUs (AMD EPYC).", "Together these used 11 vCPU-hours."]}}